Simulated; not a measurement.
{"formula": "Ta6RuGa", "space_group": "Pm-3", "property": "Mössbauer parameters", "of": {"nucleus": "99Ru"}, "method": {"name": "r²SCAN", "program": "dft", "known_error": "In our tests its isomer shifts missed 11 measured ones by 0.06 mm/s on average, of a range of 1.9."}, "notes": ["The parameters are for atoms at rest. Velocities are for the γ ray of 89.4 keV.", "The isomer shift is against Ru metal, from the density at the nucleus by a straight line that is fitted to the measured shifts of 11 sites. Four of those are complex ions, which we calculated in salts of our own choice.", "The values leave out spin–orbit coupling."], "values": {"sites": {"Ru": {"isomer_shift_mm_per_s": 0.09, "quadrupole_coupling_mm_per_s": 0}}}, "structure": {"cell": {"a": 5.144}, "sites": [["Ta", "6f", 0.2467, 0, 0.5], ["Ru", "1a", 0, 0, 0], ["Ga", "1b", 0.5, 0.5, 0.5]], "relaxed_in": "r²SCAN", "starting_structure": "a calculated one from the Alexandria database"}, "ground_state": {"method": "r²SCAN", "program": "dft", "energy_above_hull_meV_per_atom": 43, "magnetic_order": "none"}, "notes_on_the_results": {"notes": ["By Löwdin's projections, Ru's d orbitals hold 7.23 electrons. These counts move charge from anions to cations, so they compare only between sites with like neighbours, and to about 0.03 electron."]}, "run_times": {"this_property": ["r²SCAN single point with electric field gradients (8 atoms, 2,662 k-points): 8 s on 16 vCPUs (AMD EPYC).", "r²SCAN single point with electric field gradients (8 atoms, 1,372 k-points): 21 s on 4 vCPUs (Intel Xeon).", "r²SCAN single point (8 atoms, 686 k-points): 24 s on 4 vCPUs (Intel Xeon).", "Together these used 5.1 vCPU-minutes."]}}